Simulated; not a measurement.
{"formula": "HgIn4As4Se", "space_group": "R3m", "property": "Seebeck coefficient against doping and temperature", "of": {"carriers": "holes"}, "method": {"name": "Boltzmann equation at a constant relaxation time, on HSE06's bands with spin–orbit coupling, as our own script fitted them to its levels and r²SCAN's", "program": "The DFT code and BoltzTraP2 26.3.1", "known_error": "In our tests on five undoped semimetals at 300 K, it had the wrong sign in two, and missed the measured coefficients by 8 to 79 μV/K, while it gave another, Fe₂VAl, a false gap of about 1 eV. In later tests with the DFT code on ScAs and WSi₂, whose bands overlap by over 1 eV, it had the right signs, and missed their small coefficients by up to 7 μV/K. In our tests on 16 doped crystals with gaps under 1 eV in r²SCAN, it missed 66 measured coefficients by 20 μV/K in the median, and nine in ten by under 70."}, "notes": ["BoltzTraP2 interpolated the bands from 95 k-points that symmetry leaves distinct, and misses further points near the edges by about 7 meV.", "The undoped values hang on the gap, and the coefficient above all on the assumption that electrons and holes have the same relaxation time. At 300 K they hold only for a perfect crystal, since a real one's defects can outnumber so few carriers.", "Each mass is that of one parabolic band with as many holes and the same conductivity or Seebeck coefficient. Those are of the holes alone, and count the undoped crystal's own among them.", "The values without an axis are for grains of all orientations side by side.", "While one sign of carrier conducts, the coefficient depends on how the relaxation time changes with energy, and not on its length. The second set of values has scattering in proportion to the density of states, which in doped crystals missed measurements by more, nearly always falling short, and sometimes had the wrong sign.", "Doping only moves the Fermi level in the static crystal's bands, which is crude at 10²¹ per cm³. Phonon drag and polarons are left out, and whether the crystal can be so doped or so heated isn't calculated."], "caution": "Some of these results are doubtful; see the notes after them.", "structure": {"cell": {"a": 4.304, "c": 52.931}, "sites": [["Hg", "3a", 0, 0, 0], ["In", "3a", 0, 0, 0.1972], ["In", "3a", 0, 0, 0.3978], ["In", "3a", 0, 0, 0.5965], ["In", "3a", 0, 0, 0.7975], ["As", "3a", 0, 0, 0.0483], ["As", "3a", 0, 0, 0.2471], ["As", "3a", 0, 0, 0.4477], ["As", "3a", 0, 0, 0.8474], ["Se", "3a", 0, 0, 0.6458]], "relaxed_in": "r²SCAN+rVV10", "starting_structure": "a calculated one, made by putting other elements into a structure from the Materials Project or the Crystallography Open Database and relaxing it with the learned potential PET-OMat"}, "values": {"net_doping_per_cm3": [1e+18, 1e+19, 1e+20, 1e+21], "seebeck_coefficient_microvolt_per_K": {"300 K": [378, 204, 80, 41], "600 K": [0, 301, 157, 74], "900 K": [-113, 195, 220, 102]}, "seebeck_coefficient_with_scattering_by_density_of_states_microvolt_per_K": {"300 K": [171, 105, 34, 23], "600 K": [-225, -181, 61, 36], "900 K": [-118, -205, -49, 46]}, "seebeck_coefficient_by_axis_microvolt_per_K": {"a": {"300 K": [375, 201, 76, 37], "600 K": [40, 298, 152, 70], "900 K": [-95, 217, 214, 100]}, "c": {"300 K": [401, 227, 99, 54], "600 K": [-115, 312, 179, 89], "900 K": [-154, 120, 242, 110]}}, "conductivity_over_relaxation_time_1e18_per_ohm_m_s": {"300 K": [0.073, 0.64, 4.4, 34], "600 K": [0.15, 0.5, 4.1, 33], "900 K": [0.7, 0.59, 3.8, 33]}, "conductivity_over_relaxation_time_by_axis_1e18_per_ohm_m_s": {"a": {"300 K": [0.096, 0.83, 5.5, 39], "600 K": [0.17, 0.62, 5.0, 38], "900 K": [0.72, 0.69, 4.6, 37]}, "c": {"300 K": [0.027, 0.25, 2.3, 23], "600 K": [0.11, 0.24, 2.2, 24], "900 K": [0.64, 0.4, 2.2, 24]}}, "undoped_seebeck_coefficient_microvolt_per_K": {"300 K": -310, "600 K": -173, "900 K": -133}, "undoped_seebeck_coefficient_with_scattering_by_density_of_states_microvolt_per_K": {"300 K": -333, "600 K": -152, "900 K": -101}, "undoped_seebeck_coefficient_by_axis_microvolt_per_K": {"a": {"300 K": -287, "600 K": -160, "900 K": -121}, "c": {"300 K": -361, "600 K": -203, "900 K": -161}}, "undoped_conductivity_over_relaxation_time_1e18_per_ohm_m_s": {"300 K": 0.013, "600 K": 0.26, "900 K": 0.83}, "undoped_conductivity_over_relaxation_time_by_axis_1e18_per_ohm_m_s": {"a": {"300 K": 0.013, "600 K": 0.27, "900 K": 0.85}, "c": {"300 K": 0.011, "600 K": 0.24, "900 K": 0.78}}, "undoped_carriers_of_each_sign_per_cm3": {"300 K": 1.3e+16, "600 K": 3.6e+17, "900 K": 1.6e+18}, "fermi_level_below_the_valence_band_top_eV": {"300 K": [-0.04, 0.02, 0.13, 0.41], "600 K": [-0.16, -0.05, 0.1, 0.4], "900 K": [-0.26, -0.14, 0.06, 0.38]}, "conductivity_mass_in_electron_masses": {"300 K": [0.39, 0.44, 0.64, 0.84], "600 K": [0.56, 0.58, 0.69, 0.84], "900 K": [0.67, 0.68, 0.74, 0.86]}, "seebeck_mass_in_electron_masses": {"300 K": [0.42, 0.46, 0.6, 1.4], "600 K": [0.57, 0.59, 0.71, 1.3], "900 K": [0.73, 0.74, 0.84, 1.2]}, "highest_power_factor_over_relaxation_time_1e10_W_per_m_K2_s": {"300 K": 5.6, "600 K": 18, "900 K": 34}, "doping_at_that_power_factor_per_cm3": {"300 K": 9e+20, "600 K": 1e+21, "900 K": 1e+21}, "seebeck_coefficient_at_that_power_factor_microvolt_per_K": {"300 K": 43, "600 K": 76, "900 K": 102}, "with_a_coefficient_of_at_least_100_microvolt_per_K": {"highest_power_factor_over_relaxation_time_1e10_W_per_m_K2_s": {"300 K": 3.1, "600 K": 15}, "doping_at_that_power_factor_per_cm3": {"300 K": 4e+19, "600 K": 4e+20}, "seebeck_coefficient_at_that_power_factor_microvolt_per_K": {"300 K": 125, "600 K": 100}}, "gap_of_these_bands_eV": 0.21}, "ground_state": {"method": "r²SCAN+rVV10", "program": "dft", "energy_above_hull_meV_per_atom": 10, "magnetic_order": "none"}, "notes_on_the_results": {"notes": ["The bands are r²SCAN's, corrected by a fit to HSE06's own levels at 46 k-points. Near the edges the fit misses a point that is left out of it by about 9 meV, on average.", "The bands have a gap of 0.21 eV, against a gap of 0.02 eV in r²SCAN with spin–orbit coupling. HSE06 was made self-consistent on a thin k-mesh, which can widen a narrow gap by about 0.05 eV.", "Within 0.3 eV of their top, the valence bands have maxima at Γ (one valley), at Γ (one valley, 0.08 eV lower), at the zone-boundary point k = (0, 0, 1.5) (one valley, 0.23 eV lower) and at a point near k = (0, 0, 0.81) (2 valleys, with one spin, 0.29 eV lower). Here k is in the reciprocal axes of the conventional cell. Near the valence band's top the fit misses one of HSE06's own levels by 32 meV, so a valley there may be only the fit's, and the holes' masses and coefficients may be well off. Valleys with a barrier of under 15 meV between them count as one. Where the coupling parts the spins, a valley that is named for a point may lie beside it.", "If the real crystal has a gap, even HSE06 may leave it too narrow or closed, since the structure was relaxed without one, which can move the bonds that set it.", "The undoped crystal's own electrons and holes change the coefficient by 10 μV/K or more up to 10¹⁹ per cm³ at 600 K and up to 10¹⁹ at 900 K, and the second set's often at heavier doping and lower temperature too. Those values, of which some even have their sign reversed, hang on the gap, and on giving electrons and holes the same relaxation time.", "The highest power factor is sought among the dopings of 10¹⁷ to 10²¹ per cm³ that give the coefficient the carriers' own sign, and leave the Fermi level within 0.5 eV of the gap. At 900 K it is still rising at one of those limits. At 300 and 600 K its coefficient is under 100 μV/K in size, so the carriers' own conduction of heat would leave a poor thermoelectric.", "The remaining notes are on the crystal's structure and ground state.", "The ground state's bands, in r²SCAN+rVV10, touch or overlap only slightly, and that functional can close a real gap."]}, "run_times": {"this_property": ["r²SCAN single point, 2 runs (10 atoms): 14 s (49 k-points) and 35 s (361 k-points) on 4 vCPUs (AMD EPYC).", "r²SCAN single point with band energies, 2 runs (10 atoms, 196 k-points): 16 s (bands at 88 k-points) and 42 s (bands at 280 k-points) on 16 vCPUs (AMD EPYC).", "r²SCAN single point with band energies (10 atoms, 196 k-points, bands at 3 k-points): 23 s on 4 vCPUs (AMD EPYC).", "r²SCAN+SOC single point with band energies, 6 runs (10 atoms, 200 k-points): from 27 s (bands at 9 k-points) to 2.1 min (bands at 55 k-points) on 16 vCPUs (AMD EPYC), summing to 5.2 min.", "Gaussian-process model of a hybrid's correction to the bands, 4 runs: 1 to 2 s each on 4 vCPUs (Intel Xeon), summing to 5 s.", "HSE06+SOC single point with band energies, 3 runs (10 atoms, 16 k-points, light settings): from 5.9 min (bands at 12 k-points) to 9.3 min (bands at 18 k-points) on 16 vCPUs (AMD EPYC), summing to 22 min.", "BoltzTraP2, band interpolation and Boltzmann transport (10 atoms, 24 bands, 95 irreducible k-points): 12 s on 4 vCPUs (Intel Xeon).", "BoltzTraP2, band interpolation and search for valleys (10 atoms, 24 bands, 95 irreducible k-points): 9 s on 4 vCPUs (Intel Xeon).", "Together these used 7.7 vCPU-hours."]}}